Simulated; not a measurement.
{"formula": "K2LiTlSb2", "space_group": "Ibam", "property": "orbital make-up of the electronic states", "method": {"name": "r²SCAN+rVV10, with Löwdin's projections of the states", "program": "our DFT code", "known_error": "In our tests on 61 crystals, our DFT code and VASP agreed within 0.05 eV on a centre and 1 point on a share nine times in ten, but another choice of orbitals often changes a share by 10 to 60% of itself, and typically moves a centre by 0.1 eV, or by 0.3 for an early metal's d and 0.7 for a metal's p."}, "notes": ["Our DFT code projects the states on free atoms' orbitals, made orthogonal by Löwdin's method, and our own script averages over energy, so counts and shares are approximate.", "A shell's centre is the mean energy of the middle 80% of its filled states, over all its element's atoms, and its marks are the means around their 10% and 90% points. Its count includes its share of the bonds, so a formally empty shell has one too.", "Energies are from the Fermi level, and states are counted down to −17 eV. A shell may have gaps between its marks, so its centre is a mean and needn't be a level. Weight in a distant band can pull a mark far out, and the centre too.", "Densities of states are of both spins, and are converged to about 5%, except beside narrow peaks and in dips. Those at the Fermi level are averaged over about 0.1 eV, so beside a steep edge they take in its tail.", "The empty d shell of K isn't projected on, though those of Ca, Sr and Ba are. So the other atoms' figures take in part of that weight, and can read up to about a fifth higher than they would beside one of those three.", "The rest of the states lies in shells that aren't named, such as most elements' outer s, or in no orbital, as between the atoms. Most metals' empty p shells aren't projected on, so their neighbours' counts and shares take in part of that weight.", "These states are calculated without spin–orbit coupling, which would split Sb 5p and Tl 6p."], "caution": "The crystal's structure or ground state is in some doubt; see the notes after the results.", "structure": {"cell": {"a": 6.767, "b": 16.208, "c": 7.001}, "sites": [["K", "8j", 0.2481, 0.3296, 0], ["Li", "4a", 0, 0, 0.25], ["Tl", "4b", 0.5, 0, 0.25], ["Sb", "8j", 0.2474, 0.1046, 0]], "relaxed_in": "r²SCAN+rVV10", "starting_structure": "a calculated one from the Alexandria database"}, "values": {"filled_shells": {"K 3p": {"electrons_per_atom": 6.0, "centre_eV": -14.79, "lower_mark_eV": -14.8, "upper_mark_eV": -14.7}, "Tl 6s": {"electrons_per_atom": 1.3, "centre_eV": -6.62, "lower_mark_eV": -10.0, "upper_mark_eV": -5.2}, "Tl 6p": {"electrons_per_atom": 1.9, "centre_eV": null, "lower_mark_eV": null, "upper_mark_eV": -1.4}, "Sb 5s": {"electrons_per_atom": 1.7, "centre_eV": -8.45, "lower_mark_eV": -10.1, "upper_mark_eV": -5.4}, "Sb 5p": {"electrons_per_atom": 4.1, "centre_eV": -1.5, "lower_mark_eV": -3.9, "upper_mark_eV": -0.5}}, "states_at_the_fermi_level_per_eV_per_atom": 0.078, "mean_states_per_eV_per_atom_in_ranges_from_the_fermi_level": {"−1.5 to 0 eV": 0.56, "−0.3 to 0 eV": 0.17, "0 to 0.3 eV": 0.067, "0 to 1.5 eV": 0.2}, "shares_at_the_fermi_level_percent": {"Sb 5p": 82, "Tl 6s": 9, "Tl 6p": 1, "the rest": 8}, "states_at_the_fermi_level_per_eV_per_atom_of_its_element": {"Tl 6s": 0.04, "Tl 6p": 0.005, "Sb 5s": 0.001, "Sb 5p": 0.19}}, "ground_state": {"method": "r²SCAN+rVV10", "program": "our DFT code", "energy_above_hull_meV_per_atom": 0, "magnetic_order": "none"}, "notes_on_the_results": {"notes": ["Part of Tl 6p lies far down, among the s bands, which pull its lower mark down to −9.0 eV, and can pull its centre too, which comes out at −3.74 eV, so neither is given as a value.", "Within 1.5 eV of the Fermi level the density of states, per eV and atom and averaged over about 0.1 eV, is highest (0.83) at −1.15 eV. It stays above half of that from −2.03 to −0.38 eV, which reaches beyond those 1.5 eV. Within 1.5 eV of the Fermi level it is lowest (0.056) at +0.05 eV.", "The remaining notes are on the crystal's structure and ground state.", "The ground state's bands, in r²SCAN+rVV10, touch or overlap only slightly, and that functional can close a real gap.", "Spin–orbit coupling takes the ground state's density of states at the Fermi level from 0.08 to 0.11 per eV per atom."]}, "run_times": {"this_property": ["Our DFT code, r²SCAN+rVV10 single point with density of states (12 atoms, 6×6×6 k-mesh, 11×11×11 k-mesh for the density of states): 51 s on 16 vCPUs (Intel Xeon)."]}}